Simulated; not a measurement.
{"formula": "ZnMo2O4", "space_group": "Fd-3m", "property": "band gap and magnetic moments under pressure", "method": {"name": "r²SCAN+U (U = 2.7 eV on Mo), from cells of slightly less and more volume with the shape and atoms relaxed, at 0 K", "program": "dft", "known_error": "In our tests of r²SCAN on nine mostly stiff crystals without moments, the gap's dE/d ln V was on average 1.0 eV from the measured one and its dE/dP 7 meV per GPa, though a soft crystal's error per GPa can be many times that, and those tests say nothing of a magnet's slopes."}, "notes": ["The remaining notes are on the crystal's structure and ground state.", "The gap in r²SCAN+U may be too narrow, but a U on Mo or W can also open a gap in a crystal that is really a metal.", "r²SCAN+U can choose the wrong magnetic order, or give one to a crystal that really has none."], "caution": "The crystal's structure or ground state is in some doubt; see the notes after the results.", "values": {"gap_slope_with_pressure_meV_per_GPa": 21.2, "gap_slope_with_log_volume_eV": -3.58, "least_direct_gap_slope_with_log_volume_eV": -3.5, "log_moment_slope_with_log_volume": 0.39, "hydrostatic_bulk_modulus_GPa": 169}, "structure": {"origin_choice": 2, "cell": {"a": 8.763}, "sites": [["Zn", "8a", 0.125, 0.125, 0.125], ["Mo", "16d", 0.5, 0.5, 0.5], ["O", "32e", 0.2558, 0.2558, 0.2558]], "relaxed_in": "r²SCAN+U (U = 2.7 eV on Mo)", "starting_structure": "a calculated one from the Alexandria database"}, "ground_state": {"method": "r²SCAN+U", "program": "dft", "energy_above_hull_meV_per_atom": 0, "band_gap_eV": 2.44, "magnetic_order": "antiferromagnetic"}, "notes_on_the_results": {"notes": ["With 2% less and more volume (steps of 0.02 in ln V), and the shape and atoms relaxed, in the same magnetic order, the pressure changes by +3.54 and −3.23 GPa, which is a bulk modulus of 169 GPa.", "The r²SCAN+U gap changes by +70 meV when squeezed and by −73 meV when stretched, so dE/d ln V is −3.58 eV and dE/dP is 21.2 meV per GPa.", "The least direct gap changes by +68 meV when squeezed and by −72 meV when stretched, so its dE/d ln V is −3.50 eV and its dE/dP is 20.7 meV per GPa.", "The integral of the spin density's size, which is 0.80 μB per atom, changes by −0.81% when squeezed and by +0.77% when stretched, so d ln m/d ln V is 0.39.", "The remaining notes are on the crystal's structure and ground state.", "In its magnetic order, a distortion strains the crystal by up to 0.9% and shifts atoms by up to 0.04 Å, which is averaged out in the structure that is given.", "A U works against bonds between atoms of Mo or W, and favours moments in their place. In this crystal, atoms of Mo or W have moments, and their polyhedra share edges or faces. Not all such neighbours really bond. But if these do, their moments, their couplings and the gap may be false, and a form with shorter bonds may be more stable. An oxide may also seem much more stable than it is: of 36 with such moments, the U lowered the energy above the hull in 28, and by over 100 meV per atom in 11."]}, "run_times": {"this_property": ["r²SCAN+U relaxation in a fixed cell, 5 runs (28 atoms, 108 k-points, spin-polarised): from 26 s (1 step) to 87 s (4 steps) on 16 vCPUs (Intel Xeon), summing to 4.3 min.", "r²SCAN+U single point with band energies, 3 runs (28 atoms, 108 k-points, bands at 15 k-points, spin-polarised): 24 to 27 s each on 16 vCPUs (Intel Xeon), summing to 76 s.", "Together these used 89 vCPU-minutes."]}}